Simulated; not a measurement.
{"formula": "AlN", "crystal": "AlN", "space_group": "P6_3mc", "property": "how much a point defect lowers the lattice thermal conductivity", "of": {"defect": "C on N's site", "site": "2b (0.3333, 0.6667, 0.3833)", "charge": 0, "unpaired_electrons": 1, "guest's_distance_from_that_site_in_r²SCAN_Å": 0.07, "masses_amu": {"C": 12.0, "N": 14.0}, "1e20_per_cm3_as_percent_of_the_atoms": 0.1}, "series": ["Defects on N's site in AlN, at a charge of 0, as scatterers of heat", "C on N's site in AlN, at each charge, as a scatterer of heat", "C on N's site in different crystals, at a charge of 0, as a scatterer of heat"], "method": {"programs": "VASP 6.6.1 for the forces, phono3py 4.13 for three-phonon scattering and the Boltzmann equation, FourPhonon 1.3 for four-phonon scattering, and our own scripts for the sum over the three lowest branches, isotope scattering (by Tamura's formula), relaxations, force constants and T-matrix", "steps": ["The defect's spin and starting structure were taken from a separate search of ours in VASP, among several structures. By that search's energies in r²SCAN, set against HSE06's band edges, this is its stable charge for Fermi levels from 0.86 to 1.88 eV above the valence-band top, in a gap of 5.6 eV.", "It was relaxed in r²SCAN in supercells of 72 and 192 sites, and from r²SCAN's structure in HSE06 and in PBEsol in 72, each at that method's own lattice constants, with its spin held. Since one k-point can distort a defect in the small supercell, r²SCAN relaxed it there with 3 symmetric ones, and the force that one alone then leaves was taken out of the other two methods' relaxations. Its distances and stretching constants are given for the large supercell in r²SCAN, and for the small one in the other two. ", "In each of those, force constants were calculated for the guest and its first neighbours, and for any far-moved or spin-bearing atoms and their neighbours, by moves of ±0.02 Å, with symmetry used for equivalent atoms. In r²SCAN's small supercell that was done for the nearest 18 atoms, out to about the second neighbours, and every method takes the outer ones' part from there. HSE06 and PBEsol take the change from the small supercell to the large one from r²SCAN. Further out, to about 9 Å, the change in the force constants comes from the defect's strain and the pure crystal's third-order constants.", "Each phonon's rate of scattering is the T-matrix's, which holds to all orders for one defect in an endless crystal (after Mingo and others, 2010). It's averaged over the defect's orientations, multiplied by the concentration, and added to the phonon's other rates. A rate that is given for a frequency is a weighted mean over the phonons within about 12% of it, each scaled to it as the fourth power (or within about 20% and as the square, for the pure crystal's). So near a sharp resonance it can be far from the rate at that very frequency. Mass and bonds interfere, so their separate parts don't add up to the whole. A resonance here is a frequency at which one scattering channel's phase shift rises through an odd multiple of π/2, where that channel scatters as strongly as it can. It may be sharp or very broad, and is counted only if the shift goes on by at least 0.1π before it falls back. The shifts are found with the crystal's spectrum smoothed over about 0.2% of its highest frequency, so a resonance that needs a sharper feature of that spectrum, such as a flat band's edge, isn't counted. In 200 tests on coarser grids of frequencies and wavevectors, 96% gave the same result within 3%. In the others the lowest resonance moved by up to 60%, or was found on only one grid.", "The pure crystal was relaxed in each method, at 0 K and with no thermal expansion. HSE06's was relaxed in r²SCAN with the hybrid's change in the forces and stress added, as found in a supercell of 72 atoms.", "Its harmonic force constants come from moving each atom by ±0.02 Å, in r²SCAN in a supercell of 192 atoms. HSE06's and PBEsol's are those, plus the method's own difference from r²SCAN in 72 atoms. Each supercell has one k-point, away from Γ, and a cutoff of 420 eV. The dipoles' long-range part has VASP's Born charges in PBEsol, and the electronic permittivity in r²SCAN from our DFT code. It's multiplied by 1.01 in HSE06 and 0.92 in PBEsol, as fitted to their distant force constants.", "Its third- and fourth-order constants were fitted to the forces in small, randomly shaken supercells, in r²SCAN and in PBEsol. HSE06 has no fit of its own. It takes r²SCAN's, with the third order multiplied by 0.99, the ratio of the two methods' cubic forces in one shaken supercell.", "The conductivity is the lattice's alone, with three-phonon, four-phonon and natural isotope scattering, and is a mean over directions unless one is named. Relaxation times were summed over a mesh of 10,625 wavevectors, except in the three lowest branches, which our own script summed over 6,000 distinct ones that crowd towards Γ. There the three- and four-phonon rates are interpolated, with the three-phonon ones near Γ calculated on meshes two and four times as fine. For longer waves than were calculated, both are taken to fall as the square of the frequency. What the full solution of the Boltzmann equation adds to the relaxation times' result was taken from a mesh of 2,025 wavevectors, and the tunnelling between branches was added."], "known_error": "This method missed our pass mark against measurements at 300 K. For 11 impurities that give few free carriers, r²SCAN's added thermal resistivity is typically off by a factor of 1.6, either way, where the mark was 1.5. The worst three are off by 2.5 to 3, and the conductivity itself typically by 22%. Of 21 pairs of their samples that differ clearly, 15 are in the right order. A twelfth impurity gave no result. The change in the force constants is cut off beyond the nearest atoms, in every method alike. Against r²SCAN's own forces for a frozen sound wave, on ten dopants, that put the bonds' part of the scattering off by about 10% in the middle of the acoustic band, and by a typical factor of 1.5 (2.7 at worst) at the lowest frequencies tested, either way. Against published calculations of 12 defects, r²SCAN's added resistivity is within 40% for nine. For three shallow dopants it's about two to four times smaller than theirs, which we haven't explained."}, "results": {"r²SCAN": {"mean_conductivity_at_300_K_W_per_m_K": {"pure": 339, "1e17 per cm³": 337, "1e18 per cm³": 319, "1e19 per cm³": 247, "1e20 per cm³": 122, "1e21 per cm³": 32.9}, "defects_per_cm3_that_lower_it_by": {"a tenth": 2e+18, "half": 4.3e+19}, "with_1e20_defects_per_cm3": {"fall_at_300_K_percent": 64, "added_thermal_resistivity_at_300_K_m_K_per_kW": 5.2, "conductivity_at_300_K_with_part_of_the_scattering_W_per_m_K": {"the change of mass alone": 338, "the change of the bonds alone": 121}, "other_conductivities_W_per_m_K": {"across c, at 300 K": {"pure": 347, "with_defects": 121}, "along c, at 300 K": {"pure": 324, "with_defects": 124}, "at 200 K": {"pure": 724, "with_defects": 155}, "at 400 K": {"pure": 219, "with_defects": 99.6}, "at 600 K": {"pure": 129, "with_defects": 72.6}, "with boundaries that limit free paths to 20 nm, at 300 K": {"pure": 36.8, "with_defects": 30.0}, "with boundaries that limit free paths to 100 nm, at 300 K": {"pure": 103, "with_defects": 62.5}, "with boundaries that limit free paths to 1000 nm, at 300 K": {"pure": 227, "with_defects": 92.3}}, "below_which_half_of_the_heat_is_carried_by_relaxation_times_at_300_K": {"frequency_THz": {"pure": 5.4}, "free_path_nm": {"pure": 280}}, "mean_scattering_rates_of_phonons_at_300_K_per_ns": {"2 THz": {"by_the_defects": 15, "by_their_mass_alone": 0.0006, "by_their_bonds_alone": 15, "in_the_pure_crystal": 3.2}, "3 THz": {"by_the_defects": 170, "by_their_mass_alone": 0.003, "by_their_bonds_alone": 170, "in_the_pure_crystal": 7.0}, "4 THz": {"by_the_defects": 310, "by_their_mass_alone": 0.0094, "by_their_bonds_alone": 310, "in_the_pure_crystal": 13}, "6 THz": {"by_the_defects": 120, "by_their_mass_alone": 0.051, "by_their_bonds_alone": 120, "in_the_pure_crystal": 32}, "8 THz": {"by_the_defects": 69, "by_their_mass_alone": 0.25, "by_their_bonds_alone": 72, "in_the_pure_crystal": 63}, "12 THz": {"by_the_defects": 59, "by_their_mass_alone": 0.16, "by_their_bonds_alone": 61, "in_the_pure_crystal": 150}}}, "lowest_resonance": {"frequency_THz": 3.7}, "the_guest's_neighbours": [{"to": "1 Al", "distance_Å": 1.92, "stretching_constant_eV_per_Å2": 12.1}, {"to": "2 Al", "distance_Å": 1.94, "stretching_constant_eV_per_Å2": 9.5}, {"to": "1 Al", "distance_Å": 2.02, "stretching_constant_eV_per_Å2": 4.8}], "N's_neighbours_in_the_pure_crystal": [{"to": "3 Al", "distance_Å": 1.89, "stretching_constant_eV_per_Å2": 9.0}, {"to": "1 Al", "distance_Å": 1.9, "stretching_constant_eV_per_Å2": 8.2}], "principal_stiffnesses_against_moving_that_atom_alone_eV_per_Å2": {"C": [13.7, 17.7, 23.0], "N in the pure crystal": [21.3, 22.4, 22.4]}}, "HSE06": {"no_result": "Its distortion in HSE06 is much like r²SCAN's, but turned or mirrored. So the force constants that HSE06 takes from r²SCAN don't fit its own, and no values are given."}, "PBEsol": {"mean_conductivity_at_300_K_W_per_m_K": {"pure": 308, "1e17 per cm³": 301, "1e18 per cm³": 274, "1e19 per cm³": 209, "1e20 per cm³": 98.8, "1e21 per cm³": 21.2}, "defects_per_cm3_that_lower_it_by": {"a tenth": 8.4e+17, "half": 3.4e+19}, "with_1e20_defects_per_cm3": {"fall_at_300_K_percent": 68, "added_thermal_resistivity_at_300_K_m_K_per_kW": 6.9, "conductivity_at_300_K_with_part_of_the_scattering_W_per_m_K": {"the change of mass alone": 307, "the change of the bonds alone": 98.0}, "other_conductivities_W_per_m_K": {"across c, at 300 K": {"pure": 314, "with_defects": 97.8}, "along c, at 300 K": {"pure": 297, "with_defects": 101}, "at 200 K": {"pure": 644, "with_defects": 115}, "at 400 K": {"pure": 201, "with_defects": 82.8}, "at 600 K": {"pure": 118, "with_defects": 61.4}, "with boundaries that limit free paths to 20 nm, at 300 K": {"pure": 35.5, "with_defects": 29.0}, "with boundaries that limit free paths to 100 nm, at 300 K": {"pure": 97.6, "with_defects": 60.3}, "with boundaries that limit free paths to 1000 nm, at 300 K": {"pure": 211, "with_defects": 87.2}}, "below_which_half_of_the_heat_is_carried_by_relaxation_times_at_300_K": {"frequency_THz": {"pure": 5.2}, "free_path_nm": {"pure": 260}}, "mean_scattering_rates_of_phonons_at_300_K_per_ns": {"2 THz": {"by_their_mass_alone": 0.0007, "in_the_pure_crystal": 3.7}, "3 THz": {"by_their_mass_alone": 0.0035, "in_the_pure_crystal": 7.8}, "4 THz": {"by_the_defects": 120, "by_their_mass_alone": 0.011, "by_their_bonds_alone": 120, "in_the_pure_crystal": 15}, "6 THz": {"by_the_defects": 72, "by_their_mass_alone": 0.066, "by_their_bonds_alone": 73, "in_the_pure_crystal": 36}, "8 THz": {"by_the_defects": 76, "by_their_mass_alone": 0.25, "by_their_bonds_alone": 78, "in_the_pure_crystal": 70}, "12 THz": {"by_the_defects": 67, "by_their_mass_alone": 0.16, "by_their_bonds_alone": 69, "in_the_pure_crystal": 180}}}, "lowest_resonance": {"frequency_THz": 1.5}, "the_guest's_neighbours": [{"to": "1 Al", "distance_Å": 1.92, "stretching_constant_eV_per_Å2": 12.1}, {"to": "2 Al", "distance_Å": 1.93, "stretching_constant_eV_per_Å2": 9.8}, {"to": "1 Al", "distance_Å": 2.01, "stretching_constant_eV_per_Å2": 5.1}], "N's_neighbours_in_the_pure_crystal": [{"to": "3 Al", "distance_Å": 1.89, "stretching_constant_eV_per_Å2": 8.8}, {"to": "1 Al", "distance_Å": 1.9, "stretching_constant_eV_per_Å2": 7.9}], "principal_stiffnesses_against_moving_that_atom_alone_eV_per_Å2": {"C": [13.4, 18.1, 22.6], "N in the pure crystal": [19.9, 21.1, 21.1]}}}, "structure": {"host": {"cell_in_Å": {"r²SCAN": {"a": 3.105, "c": 4.976}, "HSE06": {"a": 3.104, "c": 4.975}, "PBEsol": {"a": 3.113, "c": 4.982}}, "sites_in_r²SCAN": [["Al", "2b", 0.3333, 0.6667, 0.0017], ["N", "2b", 0.3333, 0.6667, 0.3833]], "starting_structure": "a measured one from the Crystallography Open Database"}, "the_guest's_place_in_r²SCAN_as_fractions_of_the_cell": [0.338, 0.661, 0.397], "nearby_atoms_in_r²SCAN_in_Å_from_the_guest_with_x_along_a_and_y_in_the_plane_of_a_and_b": [["C", 0.0, 0.0, 0.0], ["Al", 1.59, -0.92, 0.57], ["Al", 0.0, 1.88, 0.5], ["Al", -1.62, -0.94, 0.5], ["Al", -0.07, 0.04, -2.02], ["Al", -0.01, 0.01, 2.98], ["N", -0.02, 1.81, 2.41], ["N", -1.58, -0.89, 2.41], ["N", 1.56, -0.9, 2.47], ["N", 1.51, -0.87, -2.53], ["N", 1.55, -2.7, -0.06], ["N", 3.11, 0.01, -0.06], ["N", -1.58, 2.73, -0.07], ["N", 1.56, 2.74, -0.08], ["N", -3.15, 0.01, -0.07], ["N", -1.6, -0.89, -2.57], ["N", -1.59, -2.72, -0.08], ["N", -0.03, 1.83, -2.57]]}, "notes": {"on all the methods": ["These values are for this defect alone, spread at random, with no clusters or precipitates. The higher concentrations may be far more than the crystal can dissolve.", "Scattering by the defect's spin, or by its hopping between equivalent distortions, is left out.", "Spin–orbit coupling is left out.", "In r²SCAN, the added resistivity at 1e20 per cm³ changes by 1.8% without the finest mesh of wavevectors, by relaxation times, and by 8.5% if the second neighbours' own force constants come from the strain alone.", "In the small supercell, one k-point leaves a force of up to 0.15 eV/Å in r²SCAN on the structure that was relaxed with several. So the defect feels its periodic images strongly there, and the other methods' differences from r²SCAN are less sure.", "The pure crystal's own force constants and scattering rates were calculated once beforehand, in 203 core-hours, which the runs below leave out."], "on r²SCAN": ["Left free, it lost some of the symmetry of r²SCAN's structure in the small supercell, but gained only 1 meV by that. The single k-point lacks that symmetry too and is the likely cause, so it was relaxed again with the symmetry held, and that is the structure used."], "on PBEsol": ["One distortion of the atoms around the defect is nearly unstable, with 3.5% of its stiffness in the pure crystal. Small errors in the force constants then matter much, so these values are rough.", "Force constants that should be equal differ from their mean by up to 1.00 eV/Å², or 4.8% of a host atom's stiffness, so they are rough.", "Its highest filled level lies only 0.32 eV below the lowest empty one of that spin. The force constants are sensitive to that gap, and phonons may also scatter by exciting the electrons, which is left out.", "Left free, it lost some of the symmetry of r²SCAN's structure in the small supercell, but gained under 1 meV by that. The single k-point lacks that symmetry too and is the likely cause, so it was relaxed again with the symmetry held, and that is the structure used."]}, "run_times": ["r²SCAN relaxation in VASP, 4 runs (72 to 192 atoms): 1,275 to 1,710 s each on 32 vCPUs (AMD EPYC).", "r²SCAN relaxation in VASP (72 atoms): 129 s on 16 vCPUs (AMD EPYC).", "r²SCAN force constants in VASP, 5 runs (72 atoms): 521 to 2,946 s each on 16 vCPUs (AMD EPYC, Intel Xeon).", "the change in the force constants, and the supercell's stability, 7 runs: 2 s each on 4 vCPUs (AMD EPYC, Intel Xeon).", "r²SCAN force constants in VASP, 4 runs (192 atoms): 1,591 to 4,392 s each on 32 vCPUs (AMD EPYC, Intel Xeon).", "the T-matrix, and the Boltzmann equation in phono3py, 3 runs: 176 to 322 s each on 16 vCPUs (AMD EPYC, Intel Xeon).", "the scattering's phase shifts, for any resonances, 3 runs: 64 to 77 s each on 16 vCPUs (AMD EPYC, Intel Xeon).", "HSE06 relaxation in VASP, 3 runs (72 atoms): 347 to 1,607 s each on 16 vCPUs (Intel Xeon).", "HSE06 single point, with the orbitals' phases, in VASP (72 atoms): 385 s on 16 vCPUs (Intel Xeon).", "HSE06 force constants in VASP, 3 runs (72 atoms): 1,010 to 1,929 s each on 16 vCPUs (AMD EPYC, Intel Xeon).", "PBEsol relaxation in VASP, 2 runs (72 atoms): 220 to 297 s each on 16 vCPUs (AMD EPYC, Intel Xeon).", "PBEsol force constants in VASP, 2 runs (72 atoms): 318 to 1,344 s each on 16 vCPUs (AMD EPYC)."]}